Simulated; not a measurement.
{"formula": "VW2Mo5", "space_group": "I4/mmm", "property": "plasma frequency and Fermi velocity", "method": {"name": "r²SCAN", "program": "The DFT code and BoltzTraP2 26.3.1", "known_error": "In our tests on 28 metals, its plasma frequencies missed the measured ones by 13% in the median and were mostly too high, most of all in the magnets Fe and FeSn, at 1.7 and 2.6 times the measured."}, "notes": ["BoltzTraP2 interpolated the bands from 1063 irreducible k-points. The sums over the Fermi surface are at 300 K, without spin–orbit coupling. The plasma frequency is Drude's, unscreened. All electrons are taken to have one mean free path λ, which isn't calculated. Correlations that make electrons heavier are left out."], "structure": {"cell": {"a": 6.274, "c": 6.27}, "sites": [["V", "2a", 0, 0, 0], ["W", "4c", 0, 0.5, 0], ["Mo", "2b", 0, 0, 0.5], ["Mo", "8f", 0.25, 0.25, 0.25]], "relaxed_in": "r²SCAN", "starting_structure": "a calculated one from the Alexandria database"}, "values": {"plasma_frequency_eV": 7.59, "rms_fermi_velocity_1e5_m_per_s": 8.69, "resistivity_times_mean_free_path_1e-16_ohm_m2": 7.79, "lowest_plasma_frequency_eV": 7.59, "highest_plasma_frequency_eV": 7.61, "resistivity_times_mean_free_path_along_best_axis_1e-16_ohm_m2": 7.77, "resistivity_times_mean_free_path_along_worst_axis_1e-16_ohm_m2": 7.8}, "ground_state": {"method": "r²SCAN", "program": "dft", "energy_above_hull_meV_per_atom": 7, "magnetic_order": "none"}, "notes_on_the_results": {"notes": ["The plasma frequency is 7.59 eV in the ab plane and 7.61 along c, with a root mean square of 7.59. On their own k-mesh, these sums have 0.45 states per eV and atom at the Fermi level.", "The resistivity times λ is 7.80 × 10⁻¹⁶ Ω m² in the ab plane and 7.77 along c, with a harmonic mean of 7.79."]}, "run_times": {"this_property": ["r²SCAN single point with band energies, 2 runs (8 atoms, 7×7×7 k-mesh): 14 s (bands at 66 k-points) and 17 s (bands at 163 k-points) on 4 vCPUs (AMD EPYC).", "r²SCAN single point with band energies, 5 runs (8 atoms, 7×7×7 k-mesh): from 11 s (bands at 320 k-points) to 24 s (bands at 1,063 k-points) on 16 vCPUs, summing to 68 s.", "BoltzTraP2, band interpolation and Boltzmann transport, 4 runs (8 atoms, 12 bands): from 25 s (163 irreducible k-points) to 37 s (1,063 irreducible k-points) on 4 vCPUs (AMD EPYC), summing to 1.9 min.", "Together these used 28 vCPU-minutes."]}}